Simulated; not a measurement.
{"formula": "Te4O9", "space_group": "R-3", "property": "core-level binding energy in X-ray photoemission", "of": {"line": "Te 3d5/2"}, "method": {"name": "HSE06 without the valence electrons' spin–orbit coupling, with a core electron taken out of one atom in a supercell of 52 atoms, and the valence electrons relaxed (ΔSCF)", "program": "dft", "known_error": "In our tests without moments, this calculation in HSE06 put 15 measured lines of elements past Ti too low by 0.4 to 2.8 eV, so only differences between one element's crystals should be set against measurements."}, "notes": ["The hole leaves the supercell charged. The DFT code adds 0.49 eV for its periodic images, with the electrons' permittivity of 3.7 to 5.1 that it gives in r²SCAN.", "Counted from the valence band's top, an energy tells as much of that top as of the atom's charge, and a spectrum that is counted from the Fermi level would lie higher.", "The sites of Te are numbered as the structure lists them, and a value without a site is the mean over its atoms.", "The energies are the calculation's own, with no measured line to set their scale. In the supercell, the DFT code's search for a lower state of the electrons was off. Satellites, vibrations and surfaces are left out.", "The remaining notes are on the crystal's structure and ground state.", "The gap in r²SCAN+rVV10 is typically 20 to 30% too narrow, by our tests."], "values": {"binding_energy_from_the_valence_band_top_eV": 570.91, "binding_energy_from_the_valence_band_top_by_site_eV": {"Te1": 571.29, "Te2": 570.78}, "counted_from": "the valence band's top"}, "structure": {"cell": {"a": 9.327, "c": 14.464}, "sites": [["Te", "6c", 0, 0, 0.1817], ["Te", "18f", 0.0214, 0.2847, 0.5808], ["O", "18f", 0.0187, 0.1735, 0.2593], ["O", "18f", 0.0303, 0.7713, 0.5461], ["O", "18f", 0.0328, 0.1795, 0.9004]], "relaxed_in": "r²SCAN+rVV10", "starting_structure": "a measured one from the Crystallography Open Database"}, "ground_state": {"method": "r²SCAN+rVV10", "program": "dft", "energy_above_hull_meV_per_atom": 0, "magnetic_order": "none"}, "notes_on_the_results": {"notes": ["The same calculation in plain r²SCAN gives a mean of 573.99 eV. Part of that difference is the core's own, and alike in all of the element's crystals.", "The energies include +0.05 eV, by which a finer search of the k-points moves their zero in the ground state's own functional."]}, "run_times": {"this_property": ["HSE06 single point (26 atoms, 18 k-points): 20 s on 16 vCPUs (AMD EPYC).", "r²SCAN DFPT permittivity and Born charges with their ground state (26 atoms, 50 k-points, 50-point k-mesh for the density and further k-points of its own for the field's response): 38 s on 4 vCPUs (AMD EPYC 9R45).", "pydefect, image-charge correction: 2 s on 4 vCPUs (AMD EPYC).", "HSE06 ΔSCF core-level binding energy from a ground state and a spin-polarised core-hole run, 2 runs (52 atoms, 9 k-points): 12 to 29 min each on 16 vCPUs (AMD EPYC).", "r²SCAN+rVV10 single point (26 atoms, 18 k-points): 26 s on 4 vCPUs (Intel Xeon).", "r²SCAN single point (26 atoms, 18 k-points): 12 s on 4 vCPUs (AMD EPYC).", "r²SCAN ΔSCF core-level binding energy from a ground state and a spin-polarised core-hole run, 2 runs (52 atoms, 9 k-points): 36 to 44 s each on 16 vCPUs (AMD EPYC).", "Together these used 11 vCPU-hours."]}}